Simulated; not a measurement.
{"formula": "Na2Cd(SO4)2·4H2O", "space_group": "P2_1/c", "property": "electronic permittivity and Born charges", "method": {"name": "HSE06 perturbation theory, with the ions held, on the structure from r²SCAN", "program": "dft", "known_error": "In our tests of HSE06 on 19 crystals without moments, the electronic permittivity was typically 2% from the measured one, and at worst 35% too low, but no tested crystal was molecular or hydrogen-bonded."}, "notes": ["The indices and the reflectance, at normal incidence, hold well below the gap and above the vibrations, and the polarisability is by Clausius and Mossotti's relation. A single permittivity is a mean over directions, and the single index and the reflectance follow from the mean electronic permittivity. The principal indices are listed lowest first, and the birefringence is their spread.", "Tensors have x along a and y in the plane of a and b, and a Born tensor is that of the atom at its site's listed position, with a row for each direction of the field. An element's sites are numbered in the structure's order.", "The structure's stability wasn't tested in HSE06.", "The remaining notes are on the crystal's structure and ground state.", "The gap in r²SCAN is typically 20 to 30% too narrow, by our tests."], "values": {"electronic_permittivity": 2.25, "refractive_index": 1.5, "principal_refractive_indices": [1.498, 1.5, 1.507], "birefringence": 0.008, "reflectance_below_the_gap": 0.04, "electronic_polarisability_Å3_per_formula_unit": 18.2, "electronic_permittivity_tensor": [[2.25, 0, 0.01], [0, 2.25, 0], [0.01, 0, 2.26]], "born_charges_e": [{"site": "Na", "mean": 1.15, "tensor": [[1.15, -0.03, 0.02], [0.02, 1.15, 0.04], [-0.01, -0.03, 1.15]]}, {"site": "Cd", "mean": 2.36, "tensor": [[2.41, -0.08, 0.02], [0.24, 2.34, 0.19], [0.19, 0.15, 2.33]]}, {"site": "H1", "mean": 0.58, "tensor": [[0.52, 0.46, 0.13], [0.29, 0.86, 0.11], [0.08, 0.07, 0.36]]}, {"site": "H2", "mean": 0.62, "tensor": [[0.46, 0.38, -0.1], [0.33, 0.93, -0.22], [-0.23, -0.45, 0.49]]}, {"site": "H3", "mean": 0.57, "tensor": [[0.49, -0.09, -0.37], [-0.03, 0.45, 0.11], [-0.23, 0.14, 0.78]]}, {"site": "H4", "mean": 0.58, "tensor": [[0.6, -0.07, 0.33], [0, 0.34, 0.06], [0.45, -0.02, 0.8]]}, {"site": "S", "mean": 3.36, "tensor": [[3.34, -0.26, 0.18], [0.4, 3.26, -0.35], [-0.22, -0.19, 3.47]]}, {"site": "O1", "mean": -1.13, "tensor": [[-0.97, -0.08, 0.18], [0.06, -1.31, -0.11], [0.23, -0.2, -1.11]]}, {"site": "O2", "mean": -1.08, "tensor": [[-0.96, -0.13, -0.07], [-0.1, -1.04, -0.1], [-0.19, 0, -1.26]]}, {"site": "O3", "mean": -1.35, "tensor": [[-1.32, -0.41, -0.33], [-0.51, -1.47, -0.34], [-0.26, -0.3, -1.25]]}, {"site": "O4", "mean": -1.45, "tensor": [[-1.16, -0.42, -0.28], [-0.25, -1.98, -0.62], [-0.18, -0.62, -1.22]]}, {"site": "O5", "mean": -1.52, "tensor": [[-1.18, -0.08, 0.16], [-0.16, -1.12, 0.22], [0.23, 0.13, -2.26]]}, {"site": "O6", "mean": -1.51, "tensor": [[-2.18, -0.18, 0.15], [-0.04, -1.24, -0.03], [0.23, -0.01, -1.1]]}]}, "structure": {"cell": {"a": 5.519, "b": 8.395, "c": 11.275, "beta": 98.44}, "sites": [["Na", "4e", 0.1207, 0.0754, 0.3667], ["Cd", "2a", 0, 0, 0], ["H", "4e", 0.22, 0.6488, 0.332], ["H", "4e", 0.2412, 0.0367, 0.806], ["H", "4e", 0.2515, 0.7133, 0.0148], ["H", "4e", 0.3421, 0.7105, 0.6381], ["S", "4e", 0.3834, 0.2091, 0.6374], ["O", "4e", 0.127, 0.549, 0.3204], ["O", "4e", 0.193, 0.7301, 0.5811], ["O", "4e", 0.2109, 0.092, 0.5766], ["O", "4e", 0.3442, 0.1319, 0.0808], ["O", "4e", 0.3558, 0.2193, 0.7672], ["O", "4e", 0.3578, 0.6623, 0.8699]], "relaxed_in": "r²SCAN", "starting_structure": "a measured one from the Crystallography Open Database"}, "ground_state": {"method": "r²SCAN", "program": "dft", "energy_above_hull_meV_per_atom": 1, "magnetic_order": "none"}, "run_times": {"this_property": ["HSE06 single point (50 atoms, 6 k-points): 22 s on 16 vCPUs (Intel Xeon).", "HSE06 DFPT permittivity and Born charges with their ground state (50 atoms, 6 k-points, further k-points of its own for the field's response): 3.4 min on 16 vCPUs (Intel Xeon).", "Together these used 60 vCPU-minutes."]}}